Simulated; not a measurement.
{"formula": "InGa2Te4", "space_group": "I-42m", "property": "relaxed structure and formation energy", "method": {"name": "r²SCAN+rVV10", "program": "dft"}, "notes": ["A learned potential took the relaxation's first steps, and DFT finished it. No distortion of lower symmetry was looked for, except any that an order of spins or orbitals brings, so the crystal may be unstable against one.", "The values with spin–orbit coupling rest on a further run, with no atom moved. All the others leave it out.", "The hull is built from a list of measured and predicted phases of these elements, in the same method. Most of those were relaxed by a learned potential and then loosely by DFT, which in a few left the potential's cell as it was.", "The states at the Fermi level are averaged over about 0.1 eV.", "The formation energy is relative to fcc In, α-Ga and trigonal Te.", "Our list of phases has no other structure of this formula, so none was compared."], "values": {"formation_energy_eV_per_atom": -0.301, "energy_above_hull_meV_per_atom": 105, "cohesive_energy_eV_per_atom": 2.98, "band_gap_eV": 0.0, "states_at_fermi_level_per_eV_per_atom": 0.34, "unenhanced_sommerfeld_coefficient_mJ_per_K2_per_mol_of_atoms": 0.81, "density_g_per_cm3": 5.54, "volume_Å3_per_atom": 32.76, "magnetic_order": "none", "formation_energy_with_spin_orbit_eV_per_atom": -0.296, "band_gap_with_spin_orbit_eV": 0.0, "states_at_fermi_level_with_spin_orbit_per_eV_per_atom": 0.34, "dimensions_of_bonding": 3, "is_polar": false, "nearest_neighbours_Å": {"Ga–Te": 2.7, "In–Te": 2.82}, "neighbours": {"In": "4 Te at 2.82 Å [InTe₄ tetrahedron, angles 104 to 122°]", "Ga": "4 Te at 2.70 Å [GaTe₄ tetrahedron]", "Te": "2 Ga at 2.70 Å and 1 In at 2.82 Å"}, "lowest_mixture_of_other_formulas": [{"formula": "Ga7Te10", "space_group": "R32", "share_of_atoms": 0.405, "formation_energy_eV_per_atom": -0.388, "structure_is_from": "the Materials Project"}, {"formula": "In2Te3", "space_group": "Cc", "share_of_atoms": 0.357, "formation_energy_eV_per_atom": -0.42, "structure_is_from": "our own calculations"}, {"formula": "GaTe", "space_group": "C2/m", "share_of_atoms": 0.238, "formation_energy_eV_per_atom": -0.416, "structure_is_from": "the Materials Project"}], "energy_above_that_mixture_meV_per_atom": 105}, "structure": {"cell": {"a": 6.326, "c": 11.462}, "sites": [["In", "2a", 0, 0, 0], ["Ga", "4d", 0, 0.5, 0.25], ["Te", "8i", 0.2249, 0.2249, 0.3801]], "relaxed_in": "r²SCAN+rVV10", "before_relaxation": {"source": "a calculated one from the Alexandria database", "space_group": "I-42m", "cell": {"a": 6.404, "c": 11.982}, "sites": [["In", "2a", 0, 0, 0], ["Ga", "4d", 0, 0.5, 0.25], ["Te", "8i", 0.2285, 0.2285, 0.3792]]}}, "notes_on_the_results": {"notes": ["Through its 4 Te, In shares corners with 8 Ga. Through its 4 Te, Ga shares corners with 4 In and 4 Ga (Ga–Te–Ga 112°).", "No moments survive from a start with parallel spins."], "on_the_method": {"known_error": "On compounds with a large volume per atom in our tests, it missed measured formation enthalpies by 0.06 eV per atom and volumes by 1.7% on average. Its competing phases and elements may have used any of our builds. Put on one zero, their energies agreed within 0.13 meV per atom in nine of ten, but about one magnetic run in fifty ended in another state."}}, "run_times": {"relaxation_and_ground_state": ["The learned potential PET-MAD, first guess at the structure, which DFT may not use (7 atoms): 10 s on 4 vCPUs (AMD EPYC).", "r²SCAN+rVV10 single point, 4 runs (7 atoms): from 11 s (36 k-points, spin-polarised) to 20 s (147 k-points, spin-polarised, light settings) on 4 vCPUs (Intel Xeon), summing to 62 s.", "r²SCAN+rVV10 relaxation (7 atoms, 144 k-points, 7 steps): 48 s on 4 vCPUs (Intel Xeon).", "r²SCAN+rVV10 relaxation (7 atoms, 200 k-points, 3 steps): 6 s on 16 vCPUs (Intel Xeon).", "r²SCAN+rVV10 single point with band energies (7 atoms, 200 k-points, bands at 112 k-points): 7 s on 16 vCPUs (AMD EPYC).", "r²SCAN+rVV10 single point with density of states (7 atoms, 75 k-points, 600-point k-mesh for the density of states): 25 s on 4 vCPUs (Intel Xeon).", "r²SCAN+rVV10+SOC single point with density of states (7 atoms, 75 k-points, 600-point k-mesh for the density of states): 17 s on 16 vCPUs (Intel Xeon).", "Together these used 18 vCPU-minutes."]}}